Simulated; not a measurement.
{"formula": "ScZr2Ag", "space_group": "P4mm", "property": "plasma frequency and Fermi velocity", "method": {"name": "r²SCAN", "program": "The DFT code and BoltzTraP2 26.3.1", "known_error": "In our tests on 28 metals, its plasma frequencies missed the measured ones by 13% in the median and were mostly too high, most of all in the magnets Fe and FeSn, at 1.7 and 2.6 times the measured."}, "notes": ["BoltzTraP2 interpolated the bands from 768 irreducible k-points. The sums over the Fermi surface are at 300 K, without spin–orbit coupling. The plasma frequency is Drude's, unscreened. All electrons are taken to have one mean free path λ, which isn't calculated. Correlations that make electrons heavier are left out.", "These are the figures of the magnetic order that is given, and can change much with that order."], "caution": "The crystal's structure or ground state is in some doubt; see the notes after the results.", "structure": {"cell": {"a": 3.234, "c": 8.353}, "sites": [["Sc", "1a", 0, 0, 0], ["Zr", "1a", 0, 0, 0.4641], ["Zr", "1b", 0.5, 0.5, 0.7231], ["Ag", "1b", 0.5, 0.5, 0.2238]], "relaxed_in": "r²SCAN", "starting_structure": "a calculated one from the Alexandria database"}, "values": {"plasma_frequency_eV": 2.91, "rms_fermi_velocity_1e5_m_per_s": 3.17, "resistivity_times_mean_free_path_1e-16_ohm_m2": 19.3, "lowest_plasma_frequency_eV": 2.62, "highest_plasma_frequency_eV": 3.05, "resistivity_times_mean_free_path_along_best_axis_1e-16_ohm_m2": 17.2, "resistivity_times_mean_free_path_along_worst_axis_1e-16_ohm_m2": 25.5}, "ground_state": {"method": "r²SCAN", "program": "dft", "energy_above_hull_meV_per_atom": 50, "magnetic_order": "antiferromagnetic", "kind_of_order_is_decided_in_this_method": false}, "notes_on_the_results": {"notes": ["The plasma frequency is 3.05 eV in the ab plane and 2.62 along c, with a root mean square of 2.91. On their own k-mesh, these sums have 0.71 states per eV and atom at the Fermi level.", "The resistivity times λ is 17.2 × 10⁻¹⁶ Ω m² in the ab plane and 25.5 along c, with a harmonic mean of 19.3.", "The remaining notes are on the crystal's structure and ground state.", "The magnetic order is undecided, since the lowest states are too close to rank with confidence. DFT often gives a metal weak moments that the real one lacks, so this one's may not be real."]}, "run_times": {"this_property": ["r²SCAN single point with band energies, 7 runs (8 atoms, 1,350 k-points, spin-polarised): from 29 s (bands at 56 k-points) to 74 s (bands at 768 k-points) on 16 vCPUs (AMD EPYC), summing to 6.0 min.", "BoltzTraP2, band interpolation and Boltzmann transport, 4 runs (8 atoms, 16 bands): from 6 s (56 irreducible k-points) to 12 s (768 irreducible k-points) on 4 vCPUs (AMD EPYC), summing to 30 s.", "Together these used 98 vCPU-minutes."]}}